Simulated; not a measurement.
{"film": "amorphous In–Ga–Zn oxide (In:Ga:Zn = 2:1:1)", "defect": "one added H", "series": "Added H atoms in amorphous In–Ga–Zn oxide (In:Ga:Zn = 2:1:1), from site to site", "method": "Plane-wave PAW DFT in our DFT code, at the one k-point (¼, ¼, ¼) and at the film's own fixed lattice. r²SCAN found the structures, with the middle of a smooth cutoff at 330 eV in the searches and then at 540 eV. HSE06, DD-PBE0 and HISS are single points at those structures, at 510 eV. DD-PBE0 has 1/ε∞ = 0.267 of exact exchange, by the film's calculated ε∞, and HISS is a double range-separated hybrid. An even number of electrons was relaxed without spin, and then tested for a lower magnetic state in r²SCAN, but in the hybrids only at saddles with a narrow gap. \"HSE06, relaxed\" is no single point, but has each structure converged again in HSE06. At each charge DFT relaxed starting structures about the site, and for a full shell that stayed there a learned potential proposed more. The lowest form at the site was taken, which needn't be the lowest in the cell. Where hops were searched, it then settled, step by step, into any lower minimum that it reaches with its electrons kept, either over less than 0.2 eV or, if that minimum is no hop away, by a way no higher than its lowest hop. Values are for the settled form unless they say otherwise. H was searched throughout one sphere, of radius 3.5 Å about an O, so its forms lie at different places. At +1 it's a hydroxyl. At −1 it was searched as H⁻ on metal, and separately as a hydroxyl beside two electrons that metals trap within 4.2 Å of the H, and a level takes the lower of those in each method unless it says otherwise. That second search mostly began by drawing two metals together as the O between them made way. It had no learned potential, hops or settling, so how fast its form arises is unknown, and charge 0 wasn't started from it. A hop moves an O or H by over 1.5 Å to another site, or changes what an H is bonded to. It keeps any trapped electrons at every minimum and saddle on its way, and in r²SCAN has a barrier back of at least 0.15 eV. Its barrier is r²SCAN's highest saddle over the start, with no zero-point energy or correction for images. Where it has several, those within 0.1 eV of that one were tested too, and some lower ones, as where its prefactor is large. Its rate adds the waiting time over any of them that lengthens the wait by a quarter or more in some method. An untested one may still be the slowest. A rate is along that one way, and counts no time in any minimum but the start. A hop's end may fall further. A single hop may be undone, so these aren't the activation energies of diffusion. Climbing-image nudged elastic bands (NEBs) ran towards the likeliest neighbouring minima. A saddle was sought at each hump, and any that converged was relaxed down both sides, until saddles, or NEBs with no hump, joined the two ends, or a few rounds had run. The lowest hops found are given, with each sort of end in turn. Rates are from harmonic transition-state theory with quantum modes and no thermal expansion, times Skodje and Truhlar's tunnelling factor for a parabolic barrier. A prefactor is one saddle's rate divided by exp(−barrier/kT), so it includes the zero-point energy, which the barrier leaves out. Every method's rate has r²SCAN's prefactor, in which any other mode within 15 cm⁻¹ of zero counts as 15. The modes are the whole cell's, at the lower cutoff. Structures and charges are r²SCAN's. In, Ga and Zn count as bonded to O within 2.65, 2.35 and 2.5 Å, and to H within 2.45, 2.2 and 2.25. A bond to O is broken or made if it passes that by 0.15 Å on both sides. Coordinates are in Å from the O, the vacant site, the H or the middle of two H.", "film's_making": "The film is modelled by 8 cubic, periodic and stoichiometric cells of 171 atoms, with no surface and no hydrogen of their own. A learned potential cooled each from a melt, at 10 K/ps from 1,900 to 700 K, at no pressure. r²SCAN relaxed the cells to zero pressure, though a cube keeps a shear stress of about 1 GPa, and aged them: it put a vacancy (neutral, and +2) or a proton at each O, or a hydride beside each metal atom, relaxed, undid that and relaxed again, and kept any form that was over 0.04 eV lower with no O–O or metal–metal bond. A wider search can still find lower ones. A sputtered or ALD film isn't made so, and its structure may differ.", "known_errors": "At 34 sites r²SCAN's search was repeated with twice the effort and another seed. Of their 50 lowest barriers, 37 stayed within 0.05 eV. The rest moved by a median of 24%, and three several-fold, mostly as the defect began in another form. At the full cutoff and with opposite finite differences, 12 hops' r²SCAN prefactors moved by 0.08 of a decade (root mean square; 20%), but the harmonic approximation itself wasn't tested. Converged again in cells eight times as large, in r²SCAN at the lower cutoff, 61 barriers moved by 0.10 eV (root mean square; 12% of their mean), and most where the defect rearranges the film widely. Nine more had saddles whose filled level lay over r²SCAN's conduction edge or within 0.3 eV of it, and at least four of those ionised. Even with their electrons kept at the defect, the nine fell by 25% on average (17% in HSE06 at those structures), and two by over 75%. At the same structures, 31 r²SCAN barriers differed in VASP by 0.05 eV (root mean square; 6%). Against the RPA at the same structures, 36 barriers of defects with H were on average 12% lower in r²SCAN, and 7 to 8% in HSE06 and DD-PBE0, while HISS's scattered by 12%. For 24 of bare vacancies, the root mean square difference was 5% in HSE06 and DD-PBE0, 10% in r²SCAN and 14% in HISS. ", "lab_check": "We found no measurement of single hops in a film, or of H⁻'s, so only H⁺'s long-range diffusion was tested. For H⁺ in crystalline In₂O₃, HSE06's diffusivity at 450 °C was 6 times the measured one, within our bar of 30 times, but its activation energy was 44% (0.21 eV) too high, which misses our bar of 25%. In amorphous InGaZnO₄, HSE06's diffusivity (a geometric mean of eight cells) was off from four measured ones by a factor of 12 (from the logarithms' root mean square), within the bar of 30, being about 12 times too low at 100 °C and 19 times too high at 400. Its activation energy was 54% (0.44 eV) over the slope through those four, which misses the bar of 25%, and the other methods' were 46 to 68% over. The search was widened after the first comparison, in which HSE06 had a factor of 14 and 61%. The four are from one study, by way of a later paper's figure, of films rich in H whose ratio we took to be 1:1:1, and don't lie on one line: deuterium's slope up to 200 °C is 0.89 eV, and H's from 300 °C is 1.29. In crystalline ZnO, where we set no bar as measured slopes disagree, HSE06's diffusivity at 300 °C was about 85 times two measured ones, which traps may lower. Models of films' anneals and transistors' drift that were built on like calculations have missed their tests against measurements.", "cell": {"atoms": "In36 Ga18 Zn18 O99", "side_Å": 13.0, "film's_density_g/cm³": 6.1}, "site": "cell 4, site 79, an O that was chosen at random, apart from its cell's others", "charges": [{"charge": "+1", "start": {"hydrogen_is": "a hydroxyl", "hydrogen": [{"nearest_O_Å": 1.005, "next_O_Å": 1.66, "between_those_O_Å": 2.63, "nearest_O's_metals": "Ga at 1.89 Å (4 O), Zn at 2.04 Å (5 O)", "Bader_charge_e": 0.63}]}, "search": "26 relaxations at neighbouring places, 73 NEBs and 69 saddles", "hops": [{"hop": "the proton moves to another O", "saddles_on_the_way": 1, "at_the_highest": "H turns on its O", "H_moves_Å": [2.71], "film's_change": {"furthest_move": "Zn by 1.17 Å", "move_over_0.5_Å": "3 Zn and 1 O", "bonds_broken": "2 Zn–O", "bonds_made": "3 Zn–O"}, "saddle": {"its_unstable_mode_moves_most": "H", "hydrogen": [{"nearest_O_Å": 0.962, "next_O_Å": 2.56, "between_those_O_Å": 2.78, "nearest_O's_metals": "Ga at 1.87 Å (4 O), Zn at 1.91 Å (5 O)", "Bader_charge_e": 0.57}], "atoms_within_3.5_Å_of_the_moving_H_xyz": "H 0.00 0.00 0.00; O -0.60 -0.55 0.52; Ga -2.32 -0.31 -0.15; Zn 0.21 -1.86 1.66; O -1.89 0.83 -1.51; Zn 2.21 -0.41 -1.53; O 1.42 1.29 -2.00; O 2.71 -0.72 0.33; Zn 2.16 0.72 1.67; O 0.84 0.05 2.91; O 0.91 -3.06 -0.16; O 2.38 2.33 0.63"}, "end": {"hydrogen_is": "a hydroxyl", "hydrogen": [{"nearest_O_Å": 1.068, "next_O_Å": 1.4, "between_those_O_Å": 2.45, "nearest_O's_metals": "Zn at 1.98 Å (4 O), In at 2.20 Å (6 O), In at 2.23 Å (6 O)", "Bader_charge_e": 0.65}]}, "end_over_the_start_eV": {"r²SCAN": 0.15, "HSE06": 0.08, "DD-PBE0": 0.07, "HISS": -0.03}, "barrier_eV": {"r²SCAN": 0.42, "HSE06": 0.39, "DD-PBE0": 0.37, "HISS": 0.29}, "barrier's_range_across_methods": {"eV": 0.13, "percent_of_their_mean": 36}, "notes": ["It has no rates, as the start or the saddle has another imaginary mode, or the saddle none."]}, {"hop": "the proton moves to another O", "saddles_on_the_way": 1, "H_moves_Å": [2.87], "film's_change": {"furthest_move": "Zn by 1.11 Å", "move_over_0.5_Å": "1 Zn", "bonds_broken": "1 Ga–O and 2 Zn–O", "bonds_made": "2 Zn–O"}, "saddle": {"its_unstable_mode_moves_most": "H", "hydrogen": [{"nearest_O_Å": 1.218, "next_O_Å": 1.27, "between_those_O_Å": 2.35, "nearest_O's_metals": "Ga at 1.92 Å (4 O), Zn at 1.96 Å (4 O), Zn at 2.23 Å (4 O)", "Bader_charge_e": 0.6}], "atoms_within_3.5_Å_of_the_moving_H_xyz": "H 0.00 0.00 0.00; O 0.21 -0.63 1.02; O -0.94 0.49 -0.69; Ga -1.67 -0.64 0.69; O 1.99 1.02 -1.38; Zn -1.06 -0.39 -2.49; Zn 2.01 0.34 1.93; Zn 2.70 -0.71 -0.86; In -0.72 2.80 -0.83; Zn 0.70 -2.27 1.97; O -2.67 0.21 1.93; O -2.46 -2.26 0.34; O -1.07 -2.27 -2.36; O -0.87 3.12 1.21; O 3.17 -1.02 1.00", "imaginary_wavenumber_cm⁻¹": 1246}, "end": {"hydrogen_is": "a hydroxyl", "hydrogen": [{"nearest_O_Å": 0.98, "next_O_Å": 2.01, "between_those_O_Å": 2.91, "nearest_O's_metals": "Ga at 1.96 Å (4 O), Zn at 2.08 Å (4 O), In at 2.53 Å (6 O)", "Bader_charge_e": 0.6}]}, "end_over_the_start_eV": {"r²SCAN": 0.48, "HSE06": 0.48, "DD-PBE0": 0.47, "HISS": 0.44}, "barrier_eV": {"r²SCAN": 1.11, "HSE06": 1.13, "DD-PBE0": 1.14, "HISS": 1.2}, "barrier's_range_across_methods": {"eV": 0.09, "percent_of_their_mean": 8}, "zero-point_change_eV": -0.12, "rates": {"100 °C": {"prefactor_THz": 1100.0, "log10_of_the_rate_per_second": {"r²SCAN": 0.1, "HSE06": -0.2, "DD-PBE0": -0.3, "HISS": -1.1}, "range_in_decades": 1.2, "H's_rate_over_D's": 6.4}, "250 °C": {"prefactor_THz": 240.0, "log10_of_the_rate_per_second": {"r²SCAN": 3.7, "HSE06": 3.5, "DD-PBE0": 3.4, "HISS": 2.9}, "range_in_decades": 0.9, "H's_rate_over_D's": 3.1}, "400 °C": {"prefactor_THz": 130.0, "log10_of_the_rate_per_second": {"r²SCAN": 5.8, "HSE06": 5.6, "DD-PBE0": 5.6, "HISS": 5.1}, "range_in_decades": 0.7, "H's_rate_over_D's": 2.4}}}, {"hop": "the proton moves to another O", "saddles_on_the_way": 4, "at_the_highest": "H turns on its O", "H_moves_Å": [4.21], "film's_change": {"furthest_move": "Zn by 1.12 Å", "move_over_0.5_Å": "3 Zn and 3 O", "bonds_broken": "1 In–O and 4 Zn–O", "bonds_made": "1 In–O, 1 Ga–O and 5 Zn–O"}, "saddle": {"its_unstable_mode_moves_most": "H", "hydrogen": [{"nearest_O_Å": 0.968, "next_O_Å": 1.9, "between_those_O_Å": 2.76, "nearest_O's_metals": "Zn at 2.02 Å (4 O), In at 2.15 Å (6 O)", "Bader_charge_e": 0.52}], "atoms_within_3.5_Å_of_the_moving_H_xyz": "H 0.00 0.00 0.00; O 0.60 0.61 -0.46; O -0.56 -0.72 1.66; Zn -0.12 1.80 1.00; In -0.79 -2.03 0.16; In 2.41 -0.53 -0.30; O 1.15 -2.46 -0.69; O -1.24 -2.12 -1.80; O 1.09 1.45 2.53; In 1.20 -0.79 2.88; O -1.70 1.74 2.40; O 2.55 -1.76 1.61", "imaginary_wavenumber_cm⁻¹": 342}, "end": {"hydrogen_is": "a hydroxyl", "hydrogen": [{"nearest_O_Å": 0.986, "next_O_Å": 1.85, "between_those_O_Å": 2.82, "nearest_O's_metals": "Zn at 2.01 Å (5 O), In at 2.16 Å (6 O)", "Bader_charge_e": 0.62}]}, "end_over_the_start_eV": {"r²SCAN": -0.06, "HSE06": 0.02, "DD-PBE0": 0.02, "HISS": 0.06}, "barrier_eV": {"r²SCAN": 1.14, "HSE06": 1.22, "DD-PBE0": 1.23, "HISS": 1.28}, "barrier's_range_across_methods": {"eV": 0.14, "percent_of_their_mean": 11}, "zero-point_change_eV": -0.01, "other_saddles_that_slow_it": [{"over_r²SCAN's_highest_eV": {"r²SCAN": -0.02, "HSE06": 0.01, "DD-PBE0": 0.01, "HISS": 0.04}, "imaginary_wavenumber_cm⁻¹": 844, "zero-point_change_eV": -0.11, "prefactor_THz": {"100 °C": 20.0, "250 °C": 8.8, "400 °C": 5.8}}], "rates": {"100 °C": {"prefactor_THz": 3.1, "log10_of_the_rate_per_second": {"r²SCAN": -3.0, "HSE06": -4.1, "DD-PBE0": -4.1, "HISS": -5.0}, "range_in_decades": 2.0, "H's_rate_over_D's": 1.3}, "250 °C": {"prefactor_THz": 3.2, "log10_of_the_rate_per_second": {"r²SCAN": 1.4, "HSE06": 0.6, "DD-PBE0": 0.5, "HISS": -0.1}, "range_in_decades": 1.5, "H's_rate_over_D's": 1.3}, "400 °C": {"prefactor_THz": 3.4, "log10_of_the_rate_per_second": {"r²SCAN": 3.8, "HSE06": 3.1, "DD-PBE0": 3.1, "HISS": 2.6}, "range_in_decades": 1.2, "H's_rate_over_D's": 1.4}}, "notes": ["Its rates, and H's over D's (in r²SCAN), count the other saddle given too, while the barrier and the prefactor beside them are those of r²SCAN's highest alone. A height over it is from single points at both saddles, as the search left them, with spin tested only at a narrow gap."]}], "notes": ["It also shifts to and from a neighbouring place, over less than 0.2 eV and with too low a barrier back to count as a hop.", "At the start, relaxing in HSE06 led to another structure, with a move of 0.6 Å, so that has no value."]}, {"charge": "−1", "start": {"hydrogen_is": "H on metal", "hydrogen": [{"nearest_O_Å": 2.591, "its_metals": "Ga at 1.57 Å (3 O)", "Bader_charge_e": -0.41}]}, "search": "64 relaxations at neighbouring places, 18 NEBs and 24 saddles", "ionising": "It can give electrons to the conduction band, as it becomes a hydroxyl. In r²SCAN the lowest such way found has its top 1.11 eV over the start. That is only an upper bound, and has no rate, since the band lies well over its true edge at this k-point.", "hops": [{"hop": "H moves among the metals", "saddles_on_the_way": 3, "H_moves_Å": [6.25], "film's_change": {"furthest_move": "O by 1.21 Å", "move_over_0.5_Å": "6 O", "bonds_broken": "3 In–O and 1 Zn–O", "bonds_made": "2 In–O, 5 Ga–O and 1 Zn–O"}, "saddle": {"its_unstable_mode_moves_most": "H", "hydrogen": [{"nearest_O_Å": 2.401, "its_metals": "In at 1.87 Å (5 O), In at 2.37 Å (5 O)", "Bader_charge_e": -0.46}], "atoms_within_3.5_Å_of_the_moving_H_xyz": "H 0.00 0.00 0.00; In -1.32 1.09 0.76; In 1.95 -1.21 0.62; O 0.32 -2.38 -0.10; O 0.59 1.94 1.55; O 2.20 -0.86 -1.56; O -1.83 -0.51 2.11; O -1.25 2.59 -0.78; In -1.43 -2.46 1.04; In 0.10 -2.21 -2.15; Ga -0.21 2.12 -2.26; O 0.02 0.51 -3.12; O 1.59 2.29 -1.67; O -3.26 0.66 -0.30; Zn 1.51 3.11 0.20", "imaginary_wavenumber_cm⁻¹": 160}, "end": {"hydrogen_is": "H on metal", "hydrogen": [{"nearest_O_Å": 2.419, "its_metals": "In at 1.77 Å (5 O)", "Bader_charge_e": -0.42}]}, "end_over_the_start_eV": {"r²SCAN": 0.73, "HSE06": 0.77, "DD-PBE0": 0.8, "HISS": 0.99, "HSE06, relaxed": 0.78}, "barrier_eV": {"r²SCAN": 1.11, "HSE06": 1.15, "DD-PBE0": 1.17, "HISS": 1.35, "HSE06, relaxed": 1.16}, "barrier's_range_across_methods": {"eV": 0.24, "percent_of_their_mean": 21}, "zero-point_change_eV": -0.07, "rates": {"100 °C": {"prefactor_THz": 53.0, "log10_of_the_rate_per_second": {"r²SCAN": -1.2, "HSE06": -1.8, "DD-PBE0": -2.1, "HISS": -4.5, "HSE06, relaxed": -1.9}, "range_in_decades": 3.3, "H's_rate_over_D's": 1.6}, "250 °C": {"prefactor_THz": 34.0, "log10_of_the_rate_per_second": {"r²SCAN": 2.9, "HSE06": 2.5, "DD-PBE0": 2.2, "HISS": 0.5, "HSE06, relaxed": 2.4}, "range_in_decades": 2.4, "H's_rate_over_D's": 1.4}, "400 °C": {"prefactor_THz": 27.0, "log10_of_the_rate_per_second": {"r²SCAN": 5.2, "HSE06": 4.8, "DD-PBE0": 4.7, "HISS": 3.3, "HSE06, relaxed": 4.8}, "range_in_decades": 1.8, "H's_rate_over_D's": 1.3}}}, {"hop": "H moves among the metals", "saddles_on_the_way": 5, "H_moves_Å": [7.22], "film's_change": {"furthest_move": "O by 1.20 Å", "move_over_0.5_Å": "6 O, 1 In and 1 Ga", "bonds_broken": "4 In–O, 1 Ga–O and 2 Zn–O", "bonds_made": "2 In–O and 1 Ga–O"}, "saddle": {"its_unstable_mode_moves_most": "H", "hydrogen": [{"nearest_O_Å": 2.111, "its_metals": "Zn at 1.55 Å (3 O), In at 2.37 Å (5 O)", "Bader_charge_e": -0.4}], "atoms_within_3.5_Å_of_the_moving_H_xyz": "H 0.00 0.00 0.00; Zn -1.53 0.24 -0.16; O 1.81 -0.20 1.08; Ga 2.16 -0.55 -0.76; In 0.43 1.60 1.69; O 1.44 0.76 -1.81; O -1.32 1.44 -1.73; O -1.62 1.67 1.23; O -0.83 -2.20 1.35; O -0.88 -1.79 -2.05; In -0.28 -0.03 -2.97; Zn -0.87 -2.86 -0.41; In 1.03 -1.72 2.37; In 0.25 2.78 -1.39; O -3.19 -0.55 0.30", "imaginary_wavenumber_cm⁻¹": 285}, "end": {"hydrogen_is": "H on metal", "hydrogen": [{"nearest_O_Å": 2.352, "its_metals": "In at 1.84 Å (5 O), In at 1.87 Å (4 O)", "Bader_charge_e": -0.41}]}, "end_over_the_start_eV": {"r²SCAN": 0.5, "HSE06": 0.46, "DD-PBE0": 0.47, "HISS": 0.51, "HSE06, relaxed": 0.46}, "barrier_eV": {"r²SCAN": 1.23, "HSE06": 1.24, "DD-PBE0": 1.26, "HISS": 1.34, "HSE06, relaxed": 1.24}, "barrier's_range_across_methods": {"eV": 0.11, "percent_of_their_mean": 9}, "zero-point_change_eV": -0.03, "rates": {"100 °C": {"prefactor_THz": 84.0, "log10_of_the_rate_per_second": {"r²SCAN": -2.6, "HSE06": -2.8, "DD-PBE0": -3.1, "HISS": -4.2, "HSE06, relaxed": -2.8}, "range_in_decades": 1.5, "H's_rate_over_D's": 1.3}, "250 °C": {"prefactor_THz": 78.0, "log10_of_the_rate_per_second": {"r²SCAN": 2.1, "HSE06": 1.9, "DD-PBE0": 1.8, "HISS": 1.0, "HSE06, relaxed": 2.0}, "range_in_decades": 1.1, "H's_rate_over_D's": 1.2}, "400 °C": {"prefactor_THz": 76.0, "log10_of_the_rate_per_second": {"r²SCAN": 4.7, "HSE06": 4.6, "DD-PBE0": 4.4, "HISS": 3.8, "HSE06, relaxed": 4.6}, "range_in_decades": 0.9, "H's_rate_over_D's": 1.2}}}]}], "note_on_the_runs": "A run of rough relaxations has up to four, with the time of all and the steps of the longest.", "run_times": ["rough r²SCAN relaxations of a search, in our DFT code, 27 runs (172 atoms): 122 to 719 s each on 8 vCPUs (AMD EPYC, Intel Xeon).", "rough r²SCAN bands, with their saddles and descents, in our DFT code, 91 runs (172 atoms): 114 to 2,594 s each on 8 vCPUs (AMD EPYC, Intel Xeon).", "r²SCAN saddle search and single point, in our DFT code, 6 runs (172 atoms): 320 to 440 s each on 8 vCPUs (AMD EPYC).", "single points in HSE06, DD-PBE0, HISS, with the search for lower states, in our DFT code, 10 runs (172 atoms): 41 to 71 s each on one H200.", "HSE06 saddle search and single point, in our DFT code, 5 runs (172 atoms): 27 to 37 s each on one H200.", "r²SCAN relaxation and single point, in our DFT code, 5 runs (172 atoms): 255 to 324 s each on 8 vCPUs (AMD EPYC).", "HSE06 relaxation and single point, in our DFT code, 5 runs (172 atoms): 22 to 37 s each on one H200.", "the whole cell's rough r²SCAN force constants, by finite differences, in our DFT code, 7 runs (172 atoms): 185 to 213 s each on one H200.", "the whole cell's rough r²SCAN force constants, by finite differences, in our DFT code (172 atoms): 197 s on one H100.", "single points in r²SCAN, HSE06, DD-PBE0, HISS, with the search for lower states, in our DFT code, 2 runs (172 atoms): 44 to 45 s each on one H100."]}